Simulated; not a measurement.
{"series": "B in place of P at the dislocations of BP", "what_changes": "the dislocation", "about": "These values are gathered from the members' own records, and the series may have further members that aren't given here. A pair of members is compared in the methods that have both. The methods disagree on it if two put it in opposite orders, each by more than any stated margin, and it's otherwise too close to tell if one is within that margin. Signs are counted likewise. A percentage is null where the mean size is within the margin. Agreement between methods doesn't show that they're right.", "quantities": [{"quantity": "the binding energy at the best place found, with the Fermi level at mid-gap unless a note says otherwise, in eV (positive for attraction)", "methods_and_checks": ["Plane-wave PAW DFT, on periodic arrays of dislocations 1 to 4 nm apart. r²SCAN relaxed the structures, and the other methods are single points. This kind of calculation missed its small check against measurements. In Si, r²SCAN binds neutral O 44% and neutral B 90% more strongly than measured, and neutral Au 53% more weakly, though measurements average over sites. A weaker check of sites, mostly against images of nitride alloys, passed with 9 of 10: in eight cases in GaN, AlN and diamond (four from one experiment) r²SCAN puts the solute on the observed side of the core, as its size alone would, and in GaN it picks the dislocation that gathers more Al, but not the one that gathers more Mg. Binding energies in other hosts, and the charge levels, are unchecked."], "members": [{"member": "30° Shockley partial (B core)", "note": "Its charge is 0 at the core and −2 in the perfect crystal.", "r²SCAN": 0.45, "HSE06": 0.51, "dielectric-dependent r²SCAN hybrid": 0.5}, {"member": "30° Shockley partial (P core)", "note": "Its charge is −2 at the core and −2 in the perfect crystal. Its record lists doubts.", "r²SCAN": 1.72, "HSE06": 1.81, "dielectric-dependent r²SCAN hybrid": 1.79}], "agreement": {"margin": 0.03, "all methods": {"on_each_member's_sign": {"agree": 2, "disagree": 0}, "on_each_pair's_order": {"agree": 1, "disagree": 0}}, "HSE06 against r²SCAN": {"on_each_member's_sign": {"agree": 2, "disagree": 0}, "on_each_pair's_order": {"agree": 1, "disagree": 0}, "mean_difference": 0.075, "mean_absolute_difference_as_percent_of_the_mean_size": 6.9, "mean_absolute_difference_in_changes_between_members_as_percent_of_their_mean_size": 2.4}, "dielectric-dependent r²SCAN hybrid against r²SCAN": {"on_each_member's_sign": {"agree": 2, "disagree": 0}, "on_each_pair's_order": {"agree": 1, "disagree": 0}, "mean_difference": 0.06, "mean_absolute_difference_as_percent_of_the_mean_size": 5.5, "mean_absolute_difference_in_changes_between_members_as_percent_of_their_mean_size": 1.6}}}]}